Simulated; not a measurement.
{"formula": "Tb2O2S", "space_group": "P-3m1", "property": "infrared spectrum", "method": {"name": "r²SCAN, from the harmonic vibrations at Γ and the Born charges", "program": "our DFT code", "known_error": "In our tests of r²SCAN on 200 measured infrared and Raman lines of 41 crystals, half of the frequencies were within 1.6% and nine in ten within 7%, soft ones worst, but no intensity was compared with a measurement; none of those tests used our PAW files with 4f in the core."}, "notes": ["By symmetry, the optical modes are 2A1g + 2Eg, seen in Raman spectra alone; and 2A2u + 2Eu, seen in infrared spectra alone.", "Only a few kinds of bond are examined in naming a mode's motion, so it may also stretch others.", "The lines are at their harmonic, transverse frequencies. Stability away from Γ wasn't calculated. Intensities are areas, averaged over directions and for a mole of the formula as it's written. A relative one has the largest as 100, and is null where symmetry forbids the line. Brackets give the direction of the field that is absorbed. Only the main shares of the kinetic energy are given.", "The remaining notes are on the crystal's structure and ground state.", "Tb is calculated as trivalent, with its 4f electrons held in the core, so their moment and levels are left out. Its PAW file is pslibrary's, regenerated with an added f projector that was set by agreement with VASP.", "Tb's filled 4f level can really lie above the anions' bands, and narrow the gap greatly.", "The gap in r²SCAN is usually too narrow, unless a real 4f level lies inside it."], "values": {"infrared_active_lines": 4, "strongest_line_cm-1": 375, "its_intensity_km_per_mol": 1768, "total_intensity_km_per_mol": 3617, "highest_polar_longitudinal_frequency_cm-1": 557, "lines": [{"frequency_cm-1": 108, "symmetry": "Eg", "relative_intensity": null, "raman_active": true, "kinetic_energy": "Tb 98%"}, {"frequency_cm-1": 196, "symmetry": "A1g", "relative_intensity": null, "raman_active": true, "kinetic_energy": "Tb 99%"}, {"frequency_cm-1": 205, "symmetry": "Eu (⊥ c)", "relative_intensity": 33, "raman_active": false, "kinetic_energy": "S 90%"}, {"frequency_cm-1": 248, "symmetry": "A2u (∥ c)", "relative_intensity": 39, "raman_active": false, "kinetic_energy": "S 75%"}, {"frequency_cm-1": 375, "symmetry": "Eu (⊥ c)", "relative_intensity": 100, "raman_active": false, "kinetic_energy": "O 91%", "motion": "stretches Tb–O"}, {"frequency_cm-1": 442, "symmetry": "Eg", "relative_intensity": null, "raman_active": true, "kinetic_energy": "O 98%", "motion": "stretches Tb–O"}, {"frequency_cm-1": 446, "symmetry": "A2u (∥ c)", "relative_intensity": 32, "raman_active": false, "kinetic_energy": "O 81%, S 17%", "motion": "stretches Tb–O"}, {"frequency_cm-1": 468, "symmetry": "A1g", "relative_intensity": null, "raman_active": true, "kinetic_energy": "O 99%", "motion": "stretches Tb–O"}]}, "structure": {"cell": {"a": 3.812, "c": 6.618}, "sites": [["Tb", "2d", "1/3", "2/3", 0.2827], ["O", "2d", "1/3", "2/3", 0.6289], ["S", "1a", 0, 0, 0]], "relaxed_in": "r²SCAN", "starting_structure": "a calculated one from the Materials Project"}, "ground_state": {"method": "r²SCAN", "program": "our DFT code", "energy_above_hull_meV_per_atom": 0, "magnetic_order_without_4f_moments": "none"}, "notes_on_the_results": {"notes": ["The Born charges, as means over directions and each element's atoms, are 3.80 for Tb, −2.68 for O and −2.24 for S."]}, "run_times": {"this_property": ["Our DFT code, r²SCAN DFPT Γ-point phonons, permittivity and Born charges with their ground state (5 atoms, 144 k-points, 144-point k-mesh for the field's response in a reduced basis, 400-point k-mesh for the sum of the electric susceptibility): 47 s on 4 vCPUs (AMD EPYC)."]}}